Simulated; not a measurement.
{"formula": "Bi6MgO4(PO4)4", "space_group": "P-1", "property": "orbital make-up of the electronic states", "method": {"name": "r²SCAN, with Löwdin's projections of the states", "program": "our DFT code", "known_error": "In our tests on 61 crystals, our DFT code and VASP agreed within 0.05 eV on a centre and 1 point on a share nine times in ten, but another choice of orbitals often changes a share by 10 to 60% of itself, and typically moves a centre by 0.1 eV, or by 0.3 for an early metal's d and 0.7 for a metal's p."}, "notes": ["Our DFT code projects the states on free atoms' orbitals, made orthogonal by Löwdin's method, and our own script averages over energy, so counts and shares are approximate.", "A shell's centre is the mean energy of the middle 80% of its filled states, over all its element's atoms, and its marks are the means around their 10% and 90% points. Its count includes its share of the bonds, so a formally empty shell has one too.", "What a shell has below the lowest energy that is counted, as in the 2s bands of N, O and F, is left out, so its count can be short.", "Energies are from the valence-band top, and states are counted down to −12 eV, or −17 for Bi 6s. A shell may have gaps between its marks, so its centre is a mean and needn't be a level. Weight in a distant band can pull a mark far out, and the centre too.", "The shares of the highest filled and the lowest empty state are means over any states that are degenerate with them. Those within 0.3 eV can differ, since a flatter band nearby can outweigh that state.", "The rest of the states lies in shells that aren't named, such as most elements' outer s, or in no orbital, as between the atoms. Most metals' empty p shells aren't projected on, so their neighbours' counts and shares take in part of that weight.", "These states are calculated without spin–orbit coupling, which would split Bi 6p.", "The remaining notes are on the crystal's structure and ground state.", "With spin–orbit coupling a gap in r²SCAN is usually too narrow, so it needn't be nearer the real one than the gap without."], "structure": {"cell": {"a": 6.863, "b": 7.425, "c": 9.189, "alpha": 106.62, "beta": 95.67, "gamma": 110.24}, "sites": [["Bi", "2i", 0.1823, 0.7138, 0.6843], ["Bi", "2i", 0.342, 0.1398, 0.5048], ["Bi", "2i", 0.4301, 0.7791, 0.0835], ["Mg", "1a", 0, 0, 0], ["P", "2i", 0.0628, 0.2697, 0.7697], ["P", "2i", 0.3494, 0.3938, 0.2395], ["O", "2i", 0.0647, 0.8085, 0.4002], ["O", "2i", 0.0667, 0.8209, 0.1235], ["O", "2i", 0.1302, 0.2263, 0.2248], ["O", "2i", 0.1439, 0.5061, 0.8328], ["O", "2i", 0.2509, 0.2001, 0.7575], ["O", "2i", 0.3105, 0.9281, 0.9096], ["O", "2i", 0.3476, 0.6055, 0.3178], ["O", "2i", 0.3863, 0.3666, 0.0747], ["O", "2i", 0.4492, 0.9734, 0.6342], ["O", "2i", 0.4727, 0.6289, 0.6585]], "relaxed_in": "r²SCAN", "starting_structure": "a calculated one from the Open Quantum Materials Database"}, "values": {"filled_shells": {"Bi 6s": {"electrons_per_atom": 1.8, "centre_eV": -7.86, "lower_mark_eV": -10.1, "upper_mark_eV": -0.9}, "Bi 6p": {"electrons_per_atom": 1.3, "centre_eV": -3.65, "lower_mark_eV": -6.4, "upper_mark_eV": -1.1}, "P 3p": {"electrons_per_atom": 1.0, "centre_eV": -5.09, "lower_mark_eV": -6.2, "upper_mark_eV": -2.8}, "O 2p": {"electrons_per_atom": 5.0, "centre_eV": -2.74, "lower_mark_eV": -6.4, "upper_mark_eV": -0.6}}, "shares_within_0.3_eV_of_the_valence_band_top_percent": {"O 2p": 82, "Bi 6s": 11, "Bi 6p": 5, "the rest": 2}, "shares_within_0.3_eV_of_the_conduction_band_bottom_percent": {"Bi 6p": 65, "O 2p": 16, "Bi 6s": 3, "P 3p": 1, "the rest": 15}, "shares_of_the_highest_filled_state_percent": {"O 2p": 82, "Bi 6s": 12, "Bi 6p": 4, "the rest": 2}, "shares_of_the_lowest_empty_state_percent": {"Bi 6p": 68, "O 2p": 13, "Bi 6s": 3, "P 3p": 1, "the rest": 15}}, "ground_state": {"method": "r²SCAN", "program": "our DFT code", "energy_above_hull_meV_per_atom": 4, "magnetic_order": "none"}, "notes_on_the_results": {"notes": ["The remaining notes are on the crystal's structure and ground state.", "Without spin–orbit coupling, a wide gap in r²SCAN of an oxide of Bi is typically within about 10% of the measured edge of absorption."]}, "run_times": {"this_property": ["Our DFT code, r²SCAN single point with density of states (31 atoms, 48 k-points, 567-point k-mesh for the density of states): 1.9 min on 16 vCPUs (AMD EPYC)."]}}